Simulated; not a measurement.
{"formula": "ScHf2Co4Ge4", "space_group": "Immm", "property": "relaxed structure and formation energy", "method": {"name": "r²SCAN", "program": "dft", "known_error": "On magnetic metals in our tests, it missed measured formation enthalpies by 0.08 eV per atom and volumes by 2% on average. Its competing phases and elements may have used any of our builds. Put on one zero, their energies agreed within 0.13 meV per atom in nine of ten, but about one magnetic run in fifty ended in another state."}, "notes": ["A learned potential took the relaxation's first steps, and DFT finished it. No distortion of lower symmetry was looked for, except any that an order of spins or orbitals brings, so the crystal may be unstable against one.", "The values with spin–orbit coupling rest on a further run, with no atom moved and the spins started along c. All the others leave it out.", "The hull is built from a list of measured and predicted phases of these elements, in the same method. Most of those were relaxed by a learned potential and then loosely by DFT, which in a few left the potential's cell as it was.", "In our tests the cohesive energies of 22 transition metals missed by 0.4 eV per atom on average, and a compound carries its elements' errors in proportion.", "The states at the Fermi level are averaged over about 0.1 eV.", "A label such as Ge1 counts that element's sites, in the structure's order.", "Our list of phases has no other structure of this formula, so none was compared.", "r²SCAN puts the magnetic metals Cr, Fe and Co too low in energy beside many of their compounds, so one that has been made can seem unstable, most of all where that element is among its competing phases. In our tests, the formation energies of CoSb, Co₂P, Zr₂Co, HfCo₂, FeGe, FeSi and Cr₃Si lay about 0.1 to 0.2 eV per atom above measured ones, but those of Pt's alloys with Cr or Fe (CrPt₃, FePt, FePt₃ and Fe₃Pt) lay about as far below.", "r²SCAN can give a metal moments that are too large, or that the real one lacks, and can choose the wrong order."], "values": {"formation_energy_eV_per_atom": -0.565, "energy_above_hull_meV_per_atom": 0, "cohesive_energy_eV_per_atom": 5.22, "band_gap_eV": 0.0, "states_at_fermi_level_per_eV_per_atom": 0.58, "unenhanced_sommerfeld_coefficient_mJ_per_K2_per_mol_of_atoms": 1.36, "density_g_per_cm3": 9.49, "volume_Å3_per_atom": 14.76, "magnetic_order": "antiferromagnetic", "kind_of_order_is_decided_in_this_method": true, "net_moment_μB_per_formula_unit": 0.0, "formation_energy_with_spin_orbit_eV_per_atom": -0.566, "band_gap_with_spin_orbit_eV": 0.0, "states_at_fermi_level_with_spin_orbit_per_eV_per_atom": 0.58, "dimensions_of_bonding": 3, "is_polar": false, "nearest_neighbours_Å": {"Co–Ge": 2.37, "Hf–Ge": 2.76, "Sc–Ge": 2.76}, "neighbours": {"Sc": "6 Ge (2 at 2.76 and 4 at 2.77 Å), 8 Co at 3.25 Å and 4 Hf at 3.69 Å", "Hf": "6 Ge (2 at 2.76 and 4 at 2.86 Å), 6 Co (2 at 2.81 and 4 at 2.82 Å), 1 Hf at 3.34 Å and 2 Sc at 3.69 Å [2 more Ge at 3.47 Å]", "Co": "4 Ge (1 at 2.37, 2 at 2.38 and 1 at 2.41 Å), 3 Co (1 at 2.64 and 2 at 2.77 Å), 3 Hf (1 at 2.81 and 2 at 2.82 Å) and 2 Sc at 3.25 Å", "Ge1": "2 Co at 2.37 Å, 1 Ge at 2.58 Å, 2 Sc at 2.77 Å and 4 Hf at 2.86 Å", "Ge2": "6 Co (4 at 2.38 and 2 at 2.41 Å), 2 Hf at 2.76 Å and 1 Sc at 2.76 Å"}, "shortest_distances_of_other_pairs_Å": {"Sc–Sc": 3.84}, "lowest_mixture_of_other_formulas": [{"formula": "Hf4Co7Ge6", "space_group": "Im-3m", "share_of_atoms": 0.618, "formation_energy_eV_per_atom": -0.505, "structure_is_from": "the Materials Project"}, {"formula": "Sc3Co2Ge4", "space_group": "C2/m", "share_of_atoms": 0.164, "formation_energy_eV_per_atom": -0.666, "structure_is_from": "Alexandria"}, {"formula": "HfCoGe", "space_group": "Pnma", "share_of_atoms": 0.109, "formation_energy_eV_per_atom": -0.63, "structure_is_from": "the Materials Project"}, {"formula": "ScCoGe", "space_group": "Pnma", "share_of_atoms": 0.109, "formation_energy_eV_per_atom": -0.686, "structure_is_from": "the Materials Project"}], "energy_above_that_mixture_meV_per_atom": -1}, "structure": {"cell": {"a": 3.842, "b": 6.583, "c": 12.841}, "sites": [["Sc", "2a", 0, 0, 0], ["Hf", "4j", 0.5, 0, 0.3698], ["Co", "8l", 0, 0.2997, 0.3234], ["Ge", "4h", 0, 0.1962, 0.5], ["Ge", "4i", 0, 0, 0.2152]], "relaxed_in": "r²SCAN", "before_relaxation": {"source": "a calculated one from the Open Quantum Materials Database", "space_group": "Immm", "cell": {"a": 3.831, "b": 6.64, "c": 12.855}, "sites": [["Sc", "2a", 0, 0, 0], ["Hf", "4j", 0.5, 0, 0.3708], ["Co", "8l", 0, 0.2998, 0.3229], ["Ge", "4h", 0, 0.1973, 0.5], ["Ge", "4i", 0, 0, 0.2149]]}}, "notes_on_the_results": {"notes": ["The formation energy is relative to hcp Sc (ferromagnetic in r²SCAN, unlike the real metal; the moments lower that metal by about 40 meV per Sc atom), hcp Hf, ferromagnetic fcc Co (lower in r²SCAN than its usual form) and diamond Ge.", "The relaxed crystal is itself among the listed phases, one from OQMD."]}, "run_times": {"relaxation_and_ground_state": ["The learned potential PET-OMat, first guess at the structure, which DFT may not use (11 atoms): 10 s on 4 vCPUs (AMD EPYC).", "r²SCAN single point, 3 runs (11 atoms): from 17 s (300 k-points, light settings) to 32 s (288 k-points, spin-polarised, light settings) on 4 vCPUs (AMD EPYC), summing to 77 s.", "r²SCAN single point, 21 runs (spin-polarised): from 9 s (11 atoms, 300 k-points, light settings) to 92 s (22 atoms, 384 k-points) on 16 vCPUs (AMD EPYC), summing to 11 min.", "r²SCAN relaxation, 3 runs (spin-polarised): from 23 s (11 atoms, 240 k-points, 6 steps) to 71 s (22 atoms, 5×5×5 k-mesh, 5 steps) on 16 vCPUs (AMD EPYC), summing to 2.0 min.", "r²SCAN single point, 2 runs (spin-polarised, light settings): 95 s (22 atoms, 150 k-points) and 2.4 min (11 atoms, 300 k-points) on 16 vCPUs (AMD EPYC).", "r²SCAN single point with band energies (22 atoms, 384 k-points, bands at 241 k-points, spin-polarised): 3.0 min on 16 vCPUs (AMD EPYC).", "r²SCAN single point with density of states (22 atoms, 4×4×4 k-mesh, 8×8×8 k-mesh for the density of states, spin-polarised): 68 s on 16 vCPUs (AMD EPYC).", "r²SCAN+SOC single point with density of states (22 atoms, 4×4×4 k-mesh, 8×8×8 k-mesh for the density of states): 3.6 min on 16 vCPUs (AMD EPYC).", "Together these used 6.6 vCPU-hours."]}}